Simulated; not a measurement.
{"title": "A matched pair for the selective deposition of Ru: Ru(PhEt)(Et-chd), with BuPO₃H₂ as the inhibitor, on Ru(0001) and on SiOCH", "precursor": "Ru(PhEt)(Et-chd) [(1-ethyl-1,4-cyclohexadiene)(ethylbenzene)ruthenium]", "inhibitor": "BuPO₃H₂ [butylphosphonic acid]", "co-reactant": "H₂ [hydrogen]", "series": ["Selective deposition: each precursor, after BuPO₃H₂ [butylphosphonic acid], on two surfaces. The first is bare Ru(0001), and the second is methylated amorphous SiO₂ (a model of SiOCH), with 2.8 Si–CH₃ and 1.4 OH per nm²", "Selective deposition: Ru(PhEt)(Et-chd) [(1-ethyl-1,4-cyclohexadiene)(ethylbenzene)ruthenium], after each inhibitor, on two surfaces. The first is bare Ru(0001), and the second is methylated amorphous SiO₂ (a model of SiOCH), with 2.8 Si–CH₃ and 1.4 OH per nm²"], "method": "Plane-wave PAW DFT, on periodic slabs. Learned potentials quenched any glass and proposed the poses and paths, and r²SCAN+rVV10 refined the lowest, so it gives the structures, bond lengths and charges. The other functionals' energies are single points on those structures, with hybrids only where the slab has a gap. A lower pose or path may exist, and only a few sorts of first reaction were searched. On a layer those were up to three sorts at what is left of the surface, and one attack on the inhibitor.", "known_errors": "Such calculations failed our test of whether they predict a measured selectivity. A kinetic rule, which we fixed beforehand, turned their energies into a call of growth on one surface, on the other, or with no selectivity. It was right for 22 of 50 published cases (44%), where always saying “no selectivity” is right for 25. Of the 25 selective cases it got 6 and had 3 backwards, and it called 9 of the other 25 selective. Where all the functionals agreed it was right for 19 of 38. On 24 further cases it got 11, as does that same guess. This tests the slabs, the energies and that rule together, and says nothing of any one energy's accuracy. The simpler comparisons of rates that are given here weren't tested themselves, and neither they nor the methods' agreement should be read as a forecast of whether or where a film grows. Each surface is one small, ideal patch, which is taken to stay as it is. A rate is that of the most reactive site that was found, however scarce, so a face with few such sites can seem as reactive as one with many. Steps, grain boundaries, dirt, later reactions, the precursor's decomposition in the gas and the growth of nuclei are left out, so a ratio of first steps' rates isn't a film's selectivity. This method's transition states missed our check against measurements: r²SCAN+rVV10 put 18 of 19, mostly of small molecules on silicon and metals, lower against the gas than experiments do, and was off by 0.38 eV on average (76% of their mean size, or 3.7 decades in a rate at 250 °C), and rev-vdW-DF2 by 0.30 eV (59%). A second check judged r²SCAN+rVV10's mean errors by pass marks that we fixed beforehand. Its measurements are mostly of small molecules, and its desorptions mostly of weakly bound ones, near 200 K. The 55 free-energy barriers to desorption from metals were 22% off, mostly too high, which passes, but is no better than guessing one value for all (rev-vdW-DF2 was 30% off, mostly too low, and misses). Without Au and Ag r²SCAN+rVV10's error is 32%, which would miss. The 31 on bare oxides and graphite were 18% off, which passes (rev-vdW-DF2 was 29% off, and misses). The 20 prefactors of desorption were 1.5 decades off, mostly too high, which only just passes, but is no better than guessing one value for all. The 16 free-energy barriers to a first reaction on metals were 26% off, mostly too low, which misses (rev-vdW-DF2 was 26% off, mostly too low, and misses). The 14 free-energy barriers to a layer's decomposition on metals were 51% off, mostly too high, which misses, and is no better than guessing one value for all (rev-vdW-DF2 was 50% off, and misses). The worst was four times too high, in a perfect layer that left its fragments no free site, and 3 more layers gave no value. The 10 chances that a precursor reacts at a collision were 4.2 decades off, too high in 8, which misses, and is no better than guessing one value for all (rev-vdW-DF2 was 4.0 decades off, too high in 8, and misses). About half of those references are our estimates from the dose that saturates a face, whereas the calculation is for its best site. The 12 chances that H₂ or CH₄ reacts at a collision with a metal were 1.6 decades off, too high in 12, which passes (rev-vdW-DF2 was 1.0 decades off, too high in 10, and passes). The 43 full layers' densities were 27% off, which misses. On metals the outcome was right for 42 of 43 molecules that react on heating, and 18 of 27 that leave whole, which misses. Another 5 of its slowest cases hadn't ended. No rate was checked for a precursor of Mo, Ru or Hf, on a native oxide, or for any precursor on a layer. The SiOCH slab may not be in its lowest form. ", "definitions": "Energies are electronic ones, in eV, with no zero-point term. A binding energy, a top and a reaction energy count from the surface and the molecule apart, and are negative where they lie lower. A reaction's top is its highest saddle, or what stands in for one, and its products may lie higher still. Its barrier is that top above the whole molecule's bound state, as it's given. No barrier was searched between that state and the gas or a path's start, so the desorption barrier is taken as the binding's size. A reaction's values are those of the site where its path was followed, and its product may lie lower at another. A table of the fastest reaction's rates takes each method's own fastest at each temperature. But on a layer each reaction's way in from the gas was followed too, and gives the top where it's the harder step. A layer's loss counts from the intact layer, with any co-reactant apart. It's that of one of the better-held molecules, so a weaker one may go sooner, and the last ones later. A method that has no value for it is given r²SCAN+rVV10's in the fates. Those and the uptakes are a freshly dosed layer's, before any co-reactant. A star marks what is bound to the surface, and ·H a molecule or ligand that has taken up a hydrogen.", "rates": {"about": "Rates are by transition-state theory, from each named method's energies on r²SCAN+rVV10's structures, with a value for each temperature. The spread is the range of the methods' logarithms. rev-vdW-DF2 and optB88-vdW are close kin, so their agreement shows little. Gases are ideal, with their translation, rigid rotation, symmetry number and spin. Calculated vibrations are r²SCAN+rVV10's harmonic ones, of the whole molecule and of the surface's light atoms that it engages. A small imaginary one counts as real, and any under 50 cm⁻¹ is raised to that. Estimated vibrations come from a rule of ours, which turns a gas's rigid motions into soft vibrations and is fitted to calculated ones, so their prefactors are only typical ones. On 919 calculated states, most of them outside that fit, it misses the free energy's thermal part by 12% on average (about 13-fold in a rate at 280 °C), and by far more with bulky ligands, so it's shifted to match a like calculated state where there is one. For a bulky precursor that is bonded or reacting on an insulator's layer, that shift instead comes from fits of ours to how tightly its structure is held, made on about 4,000 calculated states. With each face left out in turn, they miss those states' thermal part by 5% on average (about threefold in a rate at 250 °C). They're less sure in the most crowded states, and at a top that is no saddle. On a conductor's layer the same fits are used, and are less sure, since they were made on insulators. They're corrected there by half of their mean miss on the clean face, for that precursor or else for others. Every site is taken to cover 0.2 nm², to match the calculated one, to ignore its neighbours and to trap each molecule that strikes it while it's empty. Desorption follows from that by detailed balance. “At once” marks a constant over kT/h, about 10¹³ s⁻¹, where this theory fails and no spread is given. A reaction's rate is how fast an unreacted site is converted for good, if that were its only reaction. A product can fall back until its by-product leaves, or until a further step uses it up, which is assumed to take a second. Only the time that a site spends unreacted is counted, so a rate can exceed that step's. A layer's group that leaves as a molecule counts as lost only once it's in the gas. An H atom that splits off an arriving molecule on a metal is assumed not to return. The rate includes the wait for a molecule, so it can't exceed the collisions, and methods that all reach that limit may still differ on the barrier. Tunnelling, other conformers and a weakly bound molecule's free gliding are left out, so the spread isn't the whole error. These are single steps on an ideal face, and not rates of growth.", "celsius": [150, 250, 350], "pressures_Pa": {"precursor": 10, "inhibitor": 100, "co-reactant": 100}}, "surfaces": {"Ru(0001)": {"is": "bare Ru(0001)", "work_function_eV": {"r²SCAN+rVV10": 5.15}}, "SiOCH": {"is": "methylated amorphous SiO₂ (a model of SiOCH), with 2.8 Si–CH₃ and 1.4 OH per nm²", "note": "This is one patch of 1.5 nm² of one glass, whose sites differ from each other and from other patches'. It has strained small rings, and hollows about 5 Å deep. Its methyls are all on top, where a real low-k film also has them inside, and often pores.", "slab's_band_edges_from_the_vacuum_eV": {"r²SCAN+rVV10": {"highest_filled": -7.73, "lowest_empty": -1.43}, "HSE06-D3(BJ)": {"highest_filled": -8.57, "lowest_empty": -1.24}}}}, "precursor_on_the_clean_surfaces": {"Ru(0001)": {"cell": "1.01 nm², 64 atoms before the gas, 3×3 k-points and 510 eV", "doubts": ["Some of these results are doubtful; see the notes after them."], "whole_molecule": {"held_by": "4 bonds between its Ru and the face's Ru and 4 bonds between its C and the face's Ru", "shortest_distances_Å": {"its Ru to the face's Ru": 2.38, "its C to the face's Ru": 2.14}, "its_most_stretched_bond": "Ru–C, by 91%", "bader_charge_of_the_bound_molecule_e": -0.54, "binding_energy_eV": {"r²SCAN+rVV10": -3.4, "rev-vdW-DF2": -2.82, "optB88-vdW": -2.79, "spread": "0.61 eV (18%)"}, "vibrations": "calculated", "desorption": {"log10_prefactor_per_second_at_250_C": 18.6, "log10_rate_constant_per_second": {"r²SCAN+rVV10": [-23.3, -15.2, -9.8], "rev-vdW-DF2": [-16.3, -9.6, -5.1], "optB88-vdW": [-16.0, -9.3, -4.9], "spread": [7.3, 5.9, 4.9]}}}, "fastest_reaction_by_r²SCAN+rVV10_at_250_C": {"equation": "Ru(PhEt)(Et-chd) → Ru(PhEt)* + Et-chd*", "doubts": ["Some of these results are doubtful; see the notes after them."], "sort": "scission of its Ru–Et-chd bond", "lengths_at_its_top_Å": {"Ru–C, parting": 2.86}, "bader_charge_of_the_gas's_atoms_at_its_end_e": -0.43, "reaction_energy_eV": {"r²SCAN+rVV10": -4.92, "rev-vdW-DF2": -4.2, "optB88-vdW": -4.24, "spread": "0.72 eV (15%)"}, "vibrations": "calculated", "log10_prefactor_per_second_at_250_C": 14.5, "notes_on_the_results": {"doubts": ["Its saddle is that of one stage of the reaction, and wasn't joined to the reactants and the product, so a higher one may lie on the way.", "On its path the molecule comes near its periodic image, so the values include that contact."]}}, "notes_on_the_results": {"doubts": ["The bound molecule comes within 2.3 Å of its periodic image, so its energy includes that contact.", "The bound molecule has a bond far longer than in the gas (Ru–C, by 91%), so it's only loosely called whole. Its binding, and the barriers that count from it, are those of a molecule that has already opened or partly come apart."]}}}, "inhibitor_on_the_clean_surfaces": {"Ru(0001)": {"cell": "1.01 nm², 64 atoms before the gas, 3×3 k-points and 540 eV", "whole_molecule": {"held_by": "1 bond between its O and the face's Ru", "shortest_distances_Å": {"its O to the face's Ru": 2.14}, "bader_charge_of_the_bound_molecule_e": -0.06, "binding_energy_eV": {"r²SCAN+rVV10": -1.78, "rev-vdW-DF2": -1.46, "optB88-vdW": -1.57, "spread": "0.32 eV (18%)"}, "vibrations": "calculated", "desorption": {"log10_prefactor_per_second_at_250_C": 18.9, "log10_rate_constant_per_second": {"r²SCAN+rVV10": [-2.1, 2.0, 4.7], "rev-vdW-DF2": [1.8, 5.1, 7.3], "optB88-vdW": [0.4, 4.0, 6.4], "spread": [3.9, 3.1, 2.6]}}}, "fastest_reaction_by_r²SCAN+rVV10_at_250_C": {"equation": "BuPO₃H₂ → O₂P(OH)Bu* + H*, by O–H scission", "sort": "scission of its O–H bond", "lengths_at_its_top_Å": {"O–H, parting": 1.25}, "bader_charge_of_the_gas's_atoms_at_its_end_e": -0.94, "vibrations": "calculated", "log10_prefactor_per_second_at_250_C": 12.6}, "other_reactions": [{"equation": "BuPO₃H₂ → C₄H₁₀O₃P* + H*, by C–H scission", "doubts": ["Some of these results are doubtful; see the notes after them."], "notes_on_the_results": {"doubts": ["On its path the molecule comes near its periodic image, so the values include that contact.", "Its reaction energy is that of a lower form of the product, to which no way was calculated."]}}]}, "SiOCH": {"cell": "1.45 nm², 109 atoms before the gas, 1×1 k-points and 540 eV", "whole_molecule": {"held_by": "1 hydrogen bond between its O and the face's H and 2 hydrogen bonds between its H and the face's O", "shortest_distances_Å": {"its O to the face's H": 1.67, "its H to the face's O": 1.85}, "bader_charge_of_the_bound_molecule_e": 0.0, "binding_energy_eV": {"r²SCAN+rVV10": -1.29, "rev-vdW-DF2": -1.19, "optB88-vdW": -1.42, "HSE06-D3(BJ)": -1.35, "ωB97M-V": -1.29, "spread": "0.23 eV (18%)"}, "vibrations": "calculated", "desorption": {"log10_prefactor_per_second_at_250_C": 19.5, "log10_rate_constant_per_second": {"r²SCAN+rVV10": [5.1, 7.9, 9.7], "rev-vdW-DF2": [6.4, 8.9, 10.6], "optB88-vdW": [3.6, 6.6, 8.7], "HSE06-D3(BJ)": [4.4, 7.3, 9.3], "ωB97M-V": [5.1, 7.9, 9.7], "spread": [2.8, 2.3, 1.9]}}}, "fastest_reaction_by_r²SCAN+rVV10_at_250_C": {"equation": "OH* + BuPO₃H₂ → O₂P(OH)Bu* + H₂O", "sort": "condensation of its O–H with the face's O–H group", "lengths_at_its_top_Å": {"O–H, parting": 1.62, "Si–O, parting": 2.16, "H–O, forming": 1.0, "Si–O, forming": 1.68}, "reaction_energy_with_the_by_product_in_the_gas_eV": {"r²SCAN+rVV10": -0.32, "rev-vdW-DF2": -0.29, "optB88-vdW": -0.45, "HSE06-D3(BJ)": -0.42, "ωB97M-V": -0.37, "spread": "0.16 eV (50%)"}, "the_same_with_the_product_settled_to_a_lower_form_which_the_rates_do_not_use_eV": {"r²SCAN+rVV10": -0.58, "rev-vdW-DF2": -0.48, "optB88-vdW": -0.74, "HSE06-D3(BJ)": -0.67, "ωB97M-V": -0.69, "spread": "0.26 eV (45%)"}, "desorption_barrier_of_the_by_product_eV": {"r²SCAN+rVV10": 0.53, "rev-vdW-DF2": 0.46, "optB88-vdW": 0.53, "HSE06-D3(BJ)": 0.48, "ωB97M-V": 0.5, "spread": "0.07 eV (13%)"}, "vibrations": "calculated", "log10_prefactor_per_second_at_250_C": 11.7}, "other_reactions": [{"equation": "BuPO₃H₂ → O₂P(OH)Bu* + H*, by O–H scission, opening one of the face's Si–O bonds", "notes_on_the_results": {"doubts": ["At 250 °C its product mostly falls back.", "A path with a saddle 0.29 eV lower was passed over, for its poorer product or its other stages."]}}]}}, "inhibitor_layers": {"Ru(0001)": {"form": "a layer of PC₄H₁₀O₃ from BuPO₃H₂, held by O–Ru bonds (BuPO₃H₂ → PC₄H₁₀O₃* + ½ H₂)", "molecules_in_the_cell": 9, "molecules_per_nm2": 5.7, "height_Å": 8.9, "bonds_to_the_face": {"O–Ru": {"for_each_molecule": 2.3, "mean_Å": 2.16}}, "share_of_the_face_hidden_from_above": 1.0, "widest_opening_from_above_Å": 0.0, "widest_opening_with_one_missing_Å": 2.2, "energy_of_adding_the_first_eV": {"r²SCAN+rVV10": -2.27, "rev-vdW-DF2": -1.89, "optB88-vdW": -2.03, "spread": "0.38 eV (17%)"}, "loss_by_heat": {"equation": "2 PC₄H₁₀O₃* → P₂C₈H₁₈O₅* + H₂O*", "doubts": ["An acid's layer on a metal may also decompose by C–H scission, which wasn't searched, and so may go far sooner than this.", "Some of these results are doubtful; see the notes after them."], "vibrations": "calculated and estimated", "notes_on_the_results": {"doubts": ["By r²SCAN+rVV10 at 250 °C its product mostly falls back, so its rate of crossing is an upper limit on its decomposing by this path.", "Bonds other than its own changed too, and the energies include that.", "In 2 PC₄H₁₀O₃* → P₂C₈H₁₈O₅* + H₂O* nothing was followed to the gas. Its products lie where the path ended, which may be far above their lowest places. So the molecule may decompose nearly as fast as it crosses that top."]}}}, "SiOCH": {"form": "a layer of PC₄H₁₀O₃ from BuPO₃H₂, held by O–Si bonds, in place of some of the face's OH (BuPO₃H₂ + OH* → PC₄H₁₀O₃* + H₂O)", "doubts": ["Some of these results are doubtful; see the notes after them."], "molecules_in_the_cell": 1, "molecules_per_nm2": 0.7, "height_Å": 2.3, "bonds_to_the_face": {"O–Si": {"for_each_molecule": 1.0, "mean_Å": 1.64}}, "share_of_the_face_hidden_from_above": 0.27, "widest_opening_from_above_Å": 8.3, "face's_protons_left_in_the_cell": {"O–H": 1}, "energy_of_adding_the_first_eV": {"r²SCAN+rVV10": -0.58, "rev-vdW-DF2": -0.48, "optB88-vdW": -0.73, "HSE06-D3(BJ)": -0.67, "ωB97M-V": -0.69, "spread": "0.25 eV (43%)"}, "loss_by_H₂": {"equation": "C₄H₁₀O₃P* + H₂ → BuPO₃H₂ + H*", "reaction_energy_with_the_by_product_in_the_gas_eV": {"r²SCAN+rVV10": 1.68, "rev-vdW-DF2": 1.48, "optB88-vdW": 1.78, "HSE06-D3(BJ)": 1.64, "ωB97M-V": 1.73, "spread": "0.30 eV (18%)"}, "vibrations": "calculated", "log10_rate_per_molecule_per_second": {"r²SCAN+rVV10": [-16.1, -12.4, -9.9], "rev-vdW-DF2": [-15.3, -11.8, -9.4], "optB88-vdW": [-17.2, -13.3, -10.7], "HSE06-D3(BJ)": [-16.0, -12.4, -9.9], "ωB97M-V": [-18.9, -14.7, -11.9], "spread": [3.6, 2.9, 2.5]}}, "notes_on_the_results": {"doubts": ["The layer that we call full hides 27% of the face, not counting the face's own groups, and has an opening 8.3 Å wide. Molecules in another form might fill that."]}}}, "precursor_on_a_full_layer": {"Ru(0001)": {"doubts": ["Some of these results are doubtful; see the notes after them."], "whole_molecule": {"held_by": "no bond or hydrogen bond, going by distances", "shortest_distances_Å": {"its H to an inhibitor's H": 2.05}, "height_of_its_Ru_above_the_undisturbed_layer's_highest_heavy_atom_Å": 2.6, "bader_charge_of_the_bound_molecule_e": 0.01, "binding_energy_eV": {"r²SCAN+rVV10": -0.75, "rev-vdW-DF2": -0.69, "optB88-vdW": -1.03, "spread": "0.34 eV (45%)"}, "vibrations": "estimated", "desorption": {"log10_prefactor_per_second_at_250_C": 19.1, "log10_rate_constant_per_second": {"r²SCAN+rVV10": [11.5, 13.0, "at once"], "rev-vdW-DF2": [12.2, "at once", "at once"], "optB88-vdW": [8.1, 10.2, 11.6], "spread": [4.1, null, null]}}}, "notes_on_the_results": {"doubts": ["The bound precursor comes within 2.8 Å of its periodic image, so its energy includes that contact.", "The search met a form of the layer that lies 0.36 eV below the one that it was given, and its energies count from that."]}}, "SiOCH": {"cell": "1.45 nm², with 125 atoms in the slab and its layer, 1×1 k-points and a cutoff of 540 eV", "not_searched": ["The clean face's reaction O–H* + Ru(PhEt)(Et-chd) → O–Ru(Et-chd)(PhEt·H)* wasn't searched here."], "whole_molecule": {"held_by": "no bond or hydrogen bond, going by distances", "shortest_distances_Å": {"its C to an inhibitor's H": 2.48}, "height_of_its_Ru_above_the_undisturbed_layer's_highest_heavy_atom_Å": 1.8, "bader_charge_of_the_bound_molecule_e": 0.02, "binding_energy_eV": {"r²SCAN+rVV10": -0.88, "rev-vdW-DF2": -0.85, "optB88-vdW": -1.21, "HSE06-D3(BJ)": -1.03, "spread": "0.36 eV (41%)"}, "vibrations": "estimated", "desorption": {"log10_prefactor_per_second_at_250_C": 19.1, "log10_rate_constant_per_second": {"r²SCAN+rVV10": [9.9, 11.7, 12.8], "rev-vdW-DF2": [10.3, 12.0, "at once"], "optB88-vdW": [6.0, 8.5, 10.2], "HSE06-D3(BJ)": [8.1, 10.3, 11.7], "spread": [4.3, 3.5, null]}}}, "fastest_reaction_by_r²SCAN+rVV10_at_250_C": {"equation": "O–H* + Ru(PhEt)(Et-chd) → O–Ru(PhEt)(Et-chd·H)*", "doubts": ["Some of these results are doubtful; see the notes after them."], "sort": "addition of the face's O–H to its Et-chd ligand and its Ru", "lengths_at_its_top_Å": {"O–H, parting": 1.73, "H–C, forming": 1.15, "Ru–O, forming": 2.8}, "reaction_energy_eV": {"r²SCAN+rVV10": 0.0, "rev-vdW-DF2": 0.14, "optB88-vdW": -0.36, "HSE06-D3(BJ)": 0.13, "spread": "0.50 eV"}, "vibrations": "estimated", "log10_prefactor_per_second_at_250_C": 12.5, "notes_on_the_results": {"doubts": ["By r²SCAN+rVV10 at 250 °C its product mostly falls back, so its rate rests on the assumed further step, and would be higher if that is quicker."]}}, "other_reactions": [{"equation": "Ru(PhEt)(Et-chd) → Ru(PhEt)* + Et-chd", "r²SCAN+rVV10": {"reaction_energy_with_the_by_product_in_the_gas_eV": 3.31}, "notes_on_the_results": {"doubts": ["It rises to its products, with no saddle.", "In the learned potential its products didn't keep the equation's bonds while they lay together on the surface, so only their energy apart is given."]}}]}}, "precursor_on_a_layer_with_one_molecule_missing": {"Ru(0001)": {"whole_molecule": {"held_by": "no bond or hydrogen bond, going by distances", "shortest_distances_Å": {"its H to an inhibitor's H": 2.04}, "height_of_its_Ru_above_the_undisturbed_layer's_highest_heavy_atom_Å": 1.8, "bader_charge_of_the_bound_molecule_e": 0.02, "binding_energy_eV": {"r²SCAN+rVV10": -0.78, "rev-vdW-DF2": -0.66, "optB88-vdW": -1.01, "spread": "0.35 eV (45%)"}, "vibrations": "estimated", "desorption": {"log10_prefactor_per_second_at_250_C": 19.1, "log10_rate_constant_per_second": {"r²SCAN+rVV10": [11.1, 12.6, "at once"], "rev-vdW-DF2": [12.5, "at once", "at once"], "optB88-vdW": [8.4, 10.5, 11.8], "spread": [4.1, null, null]}}}, "notes_on_the_results": {"doubts": ["The search met a form of the layer that lies 0.59 eV below the one that it was given, and its energies count from that."]}}, "SiOCH": "The cell holds one molecule, so this is the clean surface."}, "comparison": {"about": "These are calculated steps on ideal slabs, and no forecast of whether or where a film grows, even where the methods agree. A rule that we built on such steps called 22 of 50 published cases of selective deposition rightly (44%), where always saying “no selectivity” gets 25. What follows comes from the same states as the rates above. The precursor's uptake is how often an empty site gains it for at least a second. Where the bound molecule stays that long, every collision is assumed to count, less any that a calculated saddle before that state turns back. Otherwise it's the collisions times the chance of its likeliest reaction that leaves its central atom there. It has a range where a product can fall back or carry that atom off, or where the whole molecule, if it ignored its neighbours, would fill most sites but leaves within a second, as the further step that uses that state up takes a second or no time. Where r²SCAN+rVV10 has a by-product leave within that second, its calculated exit is the further step, and gives no range. By our own criterion the inhibitor stays where a lone molecule takes the layer's form within 100 s at 100 Pa, and then can't return to the gas within a second. A form that loses an H to a metal, or an acidic one to a bare metallic nitride's N or a metal's adsorbed O (whose hop to the metal is assumed), stays instead unless it's over 0.2 eV uphill in free energy, with that H adsorbed or gone as H₂ at 0.1 Pa, and always where we lack the H's energy. The layer is then taken to be complete, unless heat removes one of its molecules, or takes one over the top of a scission on a metal (other than a β hydrogen's), within a second, which may only thin it, and the precursor then has no rate. Nor has it where a form that wouldn't last crosses such a top, or loses one of two fragments other than H, sooner than it returns to the gas. Otherwise, where no form stays the surface is taken to be clean, though a few molecules may still break there, and where only another form does, whose layer wasn't calculated, the precursor has no rate. A layer is full by our own cut-off on what a further molecule gains, and a missing molecule's site is as it was before the inhibitor came. Further bonds, cross-links and reactions of a molecule's leftover ligands are left out, and only a few sorts of loss were searched. A form that has given off a by-product is assumed not to return, though on a hydroxylated oxide it might, by taking a neighbouring OH's proton.", "the_inhibitor's_fate": {"Ru(0001)": {"note": "These leave out a possible way of decomposing, which wasn't searched.", "rev-vdW-DF2": ["stays", "stays", "thins or decomposes"], "optB88-vdW": ["stays", "stays", "thins or decomposes"]}, "SiOCH": {"note": "These leave out its decomposition, which has no calculated rate.", "r²SCAN+rVV10": ["stays", "stays", "stays"], "rev-vdW-DF2": ["stays", "stays", "stays"], "optB88-vdW": ["stays", "stays", "stays"], "HSE06-D3(BJ)": ["stays", "stays", "stays"], "ωB97M-V": ["stays", "stays", "stays"]}}, "log10_of_the_precursor's_uptake_on_Ru(0001)_over_that_on_SiOCH": {"without the inhibitor": {"r²SCAN+rVV10": ["11.9 to 14.0", "10.9 to 15.0", "10.1 to 15.8"], "rev-vdW-DF2": ["13.2 to 15.8", "11.9 to 16.6", "11.0 to 17.1"], "optB88-vdW": ["8.7 to 10.7", "8.3 to 12.4", "7.9 to 13.6"], "spread": [5.1, 4.2, 3.5]}}, "at_250_C": {"the inhibitor": "By r²SCAN+rVV10, on Ru(0001) the inhibitor stays, and on SiOCH it stays. On Ru(0001) the layer may decompose far sooner than calculated, by a scission that wasn't searched. On Ru(0001) no rate is given for the layer's loss by H₂. On SiOCH the layer that we call full hides only 27% of the face, not counting any groups of the face's own. On SiOCH no rate is given for the layer's loss by heat. The film's own surface is like Ru(0001), so in this model further doses of the inhibitor would fare on the film as they do there.", "without the inhibitor": "By r²SCAN+rVV10, on Ru(0001) the precursor binds by 3.4 eV and stays, and is assumed to be taken up at every collision, which is an upper limit, as any barrier on its way in is left out. On Ru(0001) its bound state already has a bond far longer than in the gas, and so is partly reacted. On SiOCH the precursor is taken up by reacting (O–H* + Ru(PhEt)(Et-chd) → O–Ru(PhEt)(Et-chd·H)* (one of its paths)), at under 10^-10 s⁻¹, or at about 10^-7 s⁻¹ if the product of another path (O–H* + Ru(PhEt)(Et-chd) → O–Ru(Et-chd)(PhEt·H)*), which can fall back, is used up at once. On SiOCH that reaction may have an easier way than the one that is given, so the rate may be too low. On SiOCH the uptake leaves out one more reaction, which has no sound top, and is probably slower. Its calculated uptake is at least tenfold faster on Ru(0001) by all 3 methods."}}, "run_times": {"about": "Measured hours of all the calculations that this pair draws on, most of which other records share. A card is a GPU.", "programs": ["dft", "dft", "PET-MAD-S 1.6.0", "dft-python", "simple-dftd3 1.7"], "r²SCAN+rVV10": {"core_hours": 2561.29}, "rev-vdW-DF2": {"core_hours": 259.94}, "optB88-vdW": {"core_hours": 299.12}, "HSE06-D3(BJ)": {"core_hours": 9.51, "card_hours": 0.18}, "ωB97M-V": {"core_hours": 2.38, "card_hours": 0.36}, "searches, and other runs": {"core_hours": 1227.08, "card_hours": 0.33}}}